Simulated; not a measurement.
{"formula": "Ba6AuN", "space_group": "P-31m", "property": "electric field gradients and quadrupole couplings", "method": {"name": "r²SCAN+rVV10", "program": "dft", "known_error": "These runs use the DFT code's usual PAW data, as the ground state did."}, "notes": ["The gradients are for atoms at rest. Vzz is the tensor's principal value of largest size. A coupling is the size of eQVzz/h, for the isotope's tabulated quadrupole moment Q (Stone, IAEA, INDC(NDS)-0833, 2021).", "Spin–orbit coupling is left out, which can move the gradients at and beside Au. In our tests it moved some heavy elements' by next to nothing, and Bi's in Bi₂Se₃ by over half.", "The gradients are those of the magnetic state, whose order, uneven filling of the orbitals or slight distortion can give a site a gradient or an asymmetry that the structure's symmetry forbids. Where it makes a site's atoms differ, the largest is given. An NQR line leaves out the hyperfine field of that order, which would split it.", "The remaining notes are on the crystal's structure and ground state.", "r²SCAN+rVV10 can give a metal moments that are too large, or that the real one lacks, and can choose the wrong order."], "caution": "Some of these results are doubtful; see the notes after them.", "values": {"sites": {"Ba": {"Vzz_1e21_V_per_m2": -11.0, "asymmetry": 0.75, "isotope": "137Ba", "quadrupole_coupling_size_MHz": 62.7, "highest_NQR_line_MHz": 34.1}, "Au": {"Vzz_1e21_V_per_m2": 25.3, "asymmetry": 0.0, "Vzz_axis": "along c", "isotope": "197Au", "quadrupole_coupling_size_MHz": 334, "highest_NQR_line_MHz": 167}, "N": {"Vzz_1e21_V_per_m2": -0.18, "asymmetry": 0.0, "isotope": "14N", "quadrupole_coupling_size_MHz": 0.091, "highest_NQR_line_MHz": 0.068}}}, "structure": {"cell": {"a": 7.754, "c": 7.679}, "sites": [["Ba", "6k", 0.2921, 0, 0.2881], ["Au", "1a", 0, 0, 0], ["N", "1b", 0, 0, 0.5]], "relaxed_in": "r²SCAN+rVV10", "starting_structure": "a calculated one from the Alexandria database"}, "ground_state": {"method": "r²SCAN+rVV10", "program": "dft", "energy_above_hull_meV_per_atom": 81, "magnetic_order": "ferromagnetic", "kind_of_order_is_decided_in_this_method": false}, "notes_on_the_results": {"notes": ["By Löwdin's projections in the DFT code, Au's d orbitals hold 9.67 electrons, and dxy + dx²−y² − (dxz + dyz)/2 − dz² is +0.01, with z along the axis of Vzz. These counts move charge from anions to cations, so they compare only between sites with like neighbours, and to about 0.03 electron. A positive imbalance makes Vzz more positive, but uneven p orbitals, which aren't counted, often outweigh it.", "The gradient at Au is less sure than the known error says. Those of linear gold(I) were 11 to 38% too small, and those of square-planar gold(III) up to 1.9 mm/s off, most of all where the measured one is near zero.", "At Ba and N, a coarser mesh of k-points may change the gradient by up to a quarter, or by 0.04 × 10²¹ V/m² where it is small."]}, "run_times": {"this_property": ["r²SCAN+rVV10 single point with electric field gradients (8 atoms, 1,200 k-points, spin-polarised): 96 s on 16 vCPUs (Intel Xeon).", "r²SCAN+rVV10 single point with electric field gradients on a coarser k-mesh as a check (8 atoms, 576 k-points, spin-polarised): 4.1 min on 4 vCPUs (Intel Xeon).", "r²SCAN+rVV10 single point (8 atoms, 7×7×7 k-mesh, spin-polarised): 85 s on 16 vCPUs (Intel Xeon).", "Together these used 65 vCPU-minutes."]}}